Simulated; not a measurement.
{"formula": "TiO2", "space_group": "P4_2/mnm", "property": "point defect", "of": {"defect": "interstitial F"}, "method": {"name": "HSE06 supercell at one k-point, with the atoms relaxed from where r²SCAN left them after a search in PBEsol, and corrected for its size, with r²SCAN's changes of energy in a larger supercell of 192 atoms", "program": "VASP 6.6.1, with our DFT code for the band gap and the permittivities, and pydefect 0.10.1 for the correction", "known_error": "This sort of defect wasn't checked systematically, but donors' levels deeper than 0.1 eV were 0.3 eV from measured ones on average, and anion vacancies' 0.5 eV; those tests had no larger supercell and no relaxation in the hybrid. This method failed a later check on impurities of many sorts, though it would have passed without the cases in Ge. It missed 11 of 52 measured levels, and we allowed at most a fifth. With each missed one put at a band edge, it was off by 17% of the gap on average, and a guess of mid-gap by 24%. That leaves out 54 more, which it hadn't settled or hadn't been run for. Of the 33 in hosts other than Ge it missed 2, and was off by 9%, against that guess's 24%."}, "notes": ["Charges from +1 to −1 were calculated, in a supercell of 78 atoms whose images lie 9.7 Å apart. There, at one mean-value k-point, away from Γ, VASP relaxed eleven defect structures with PBEsol, and then, with r²SCAN, the best at each charge that the defect held. A relaxation stops, often at its first step in the second functional, once it is predicted to gain under 4 meV more in the first or 8 meV in the second, and that gain is counted. One that runs out of steps may have up to 50 meV left. The size correction (after Kumagai and Oba) uses a static permittivity of over 200.", "In such a compound of Ti, HSE06's gap may be too wide as well as too narrow, and the levels' depths err with it.", "The remaining notes are on the crystal's structure and ground state.", "A real form can lie above another if it is made at high pressure or temperature. DFT can also misrank two forms, as r²SCAN puts rutile above anatase, and hcp Co above bcc.", "The gap in r²SCAN is typically 20 to 30% too narrow, by our tests."], "caution": "Some of these results are doubtful; see the notes after them.", "values": {"host_band_gap_eV": 3.4, "stable_charges": [1, -1], "transition_levels": [{"charges": "+1/-1", "above_valence_band_eV": 1.96, "below_conduction_band_eV": 1.44}]}, "structure": {"cell": {"a": 4.597, "c": 2.954}, "sites": [["Ti", "2a", 0, 0, 0], ["O", "4f", 0.3046, 0.3046, 0]], "relaxed_in": "r²SCAN", "starting_structure": "a measured one from the Crystallography Open Database"}, "ground_state": {"method": "r²SCAN", "program": "our DFT code", "energy_above_hull_meV_per_atom": 14, "magnetic_order": "none"}, "notes_on_the_results": {"notes": ["VASP then relaxed the perfect cell and three of the defect's structures in HSE06, on the same lattice. The perfect cell's atoms moved by up to 0.01 Å, which gained 0.03 eV, and the defect's structures were given the same moves beforehand. The valence-band top is the perfect cell's highest level, moved by r²SCAN's step from its k-point to the true top. The gap of 3.40 eV is HSE06's by our DFT code on r²SCAN's structure, plus the 0.02 eV by which relaxing widened it at the cell's k-point.", "With r²SCAN, VASP also relaxed the states that are stable or nearly so in a larger supercell, of 192 atoms whose images lie 13.0 Å apart, and corrected them likewise. That changed their energies by +0.03 eV at +1 and +0.04 eV at −1. HSE06 wasn't run in that cell, and its energies at those charges are given the same changes.", "As the Fermi level rises through the gap, the defect's charge goes from +1 to −1. (+1/−1) lies 1.96 eV above the valence-band top and 1.44 eV below the conduction-band bottom. It takes more than one electron at once (negative U), and there the charge 0 lies 1.10 eV higher.", "Counting from the valence-band top, the study from r²SCAN's energies, in HSE06's gap of 3.38 eV on r²SCAN's structure, has (+1/−1) at 1.76 eV.", "At a charge of −1, it has 3 Ti at 2.12 to 2.22 Å and 4 O at 2.12 to 2.44 Å, and one O atom has moved 1.1 Å away from it. At a charge of +1, it has 3 Ti at 2.04 to 2.18 Å and 1 O at 2.35 Å, and one O atom has moved 2.2 Å away from it.", "The defect's own relaxation in HSE06 gained 0.05 eV at +1, 0.09 eV at 0 and 0.04 eV at −1.", "Only its likeliest places were calculated, so a lower one may have been missed. At a charge of +1 it has pushed one O so far that it may have taken that atom's site, and left that atom as the interstitial. The two may then cost less apart. Only the nearest neighbours are listed, so longer bonds may be left out.", "The functionals r²SCAN, HSE06 and DD-RSH-CAM agree that this defect can turn positive (a donor level) or negative (an acceptor level), and that it is stable at a charge of +1 and −1. A level counts here however deep it is, and needn't dope the crystal. The one level that can be compared is (+1/−1): r²SCAN, HSE06 and DD-RSH-CAM put it 52%, 58% and 59% of the way up their gaps, and differ by 7% of the gap. These results aren't independent: each hybrid starts from r²SCAN's structures and spins and tries no other charge, and r²SCAN takes HSE06's band edges.", "The remaining notes are on the crystal's structure and ground state.", "The crystal lies 14 meV per atom above another structure of this formula, a measured one (COD 7206075) in space group I4_1/amd."]}, "run_times": {"this_property": ["Our DFT code, r²SCAN single point (6 atoms, 144 k-points): 5 s on 4 vCPUs (AMD EPYC).", "Our DFT code, HSE06 single point with band energies (6 atoms, 200 k-points, bands at 3 k-points): 17 s on 16 vCPUs (AMD EPYC).", "Our DFT code, r²SCAN single point with band energies (6 atoms, 490 k-points, bands at 4 k-points): 9 s on 4 vCPUs (Intel Xeon).", "Our DFT code, r²SCAN DFPT Γ-point phonons, permittivity and Born charges with their ground state (6 atoms, 216 k-points, further k-points of its own for the field's response): 23 s on 4 vCPUs (AMD EPYC).", "Our DFT code, r²SCAN DFPT Γ-point phonons with their ground state (6 atoms, 882 k-points): 14 s on 16 vCPUs (AMD EPYC).", "pydefect, finite-size charge corrections, 19 runs: 2 to 4 s each on 4 vCPUs (AMD EPYC), summing to 43 s.", "Its runs, timed or not, include those on the perfect crystal, and the semilocal search for the defect's structures."]}}